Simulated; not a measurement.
{"film": "amorphous InGaZnO₄ of low density (5.53 g/cm³)", "defect": "one added H", "method": "Plane-wave PAW DFT in VASP 6.6.1, with the potentials In_d, Ga_d_GW, Zn, O and H, at 450 eV, in a periodic amorphous cell of about 72 metal atoms, made self-consistent at the one k-point (¼, ¼, ¼). Each run begins with a rough one in PBEsol, which in a charged cell gives a BRMIX warning, as it starts from neutral atoms. Every run is a single point at a structure that r²SCAN relaxed in our DFT code, in a cell that a learned potential had quenched. A defect's structure is a minimum from a search about one site. It needn't be the lowest there, nor its charge the stable one. The cell has one defect for about 100 O, and a uniform background cancels any charge. Its O are matched to the perfect film's by the least movement, which also names any vacant site, and a distance from the defect is from the nearest of that site and its H. The O K edge is the absorption of X-rays by one O's 1s electron, in the dipole approximation, as the mean of three polarisations. The cell is made self-consistent, without spin, with a whole 1s electron or half of one taken from that O and from the cell, in the meta-GGA r²SCAN or LAK. With that density held, the empty levels are found at four special k-points. A line's energy is its level, plus the cost in total energy of the whole hole in the same functional, plus one constant for each method, which puts crystalline ZnO's highest peak at 537.6 eV, the median of seven published spectra, which span 1.1 eV. Lines are Gaussians, 1 eV wide at half height, and there are no vibrations or excitations of a second electron. Everything is for 528 to 548 eV. The edge is where the cross-section first reaches 0.25 Mb, the mean energy is weighted by it, and a peak is a maximum that stands out by 3% of the highest. An initial-state shift is the depth of r²SCAN's 1s level with no hole, less the mean in the perfect cell. For that, the levels of the half of the atoms that lie furthest from the defect are aligned with the perfect cell's. The O is the hydroxyl's, or at a vacancy the one within 4 Å whose level the vacancy changes most, up or down. It's compared with the O at the same site of the perfect film. A film's spectrum would be the mean over all its O. The initial-state shifts aren't corrected for the charged defect's periodic images or background. In, Ga and Zn count as bonded to O within 2.65, 2.35 and 2.5 Å, and to H within 2.45, 2.2 and 2.25, and H to O within 1.3.", "film's_making": "The film is modelled by 8 cubic, periodic and stoichiometric cells of 168 atoms, with no surface and no hydrogen of their own. A learned potential cooled each from a melt, at 10 K/ps from 1,900 to 700 K, in a swollen box that it then released, which left it less dense, with wider voids. r²SCAN relaxed the cells to zero pressure, though a cube keeps a shear stress of about 1 GPa, and aged them: it put a vacancy (neutral, and +2) or a proton at each O, or a hydride beside each metal atom, relaxed, undid that and relaxed again, and kept any form that was over 0.04 eV lower with no O–O or metal–metal bond. A wider search can still find lower ones. A sputtered or ALD film isn't made so, and its structure may differ.", "known_errors": "At three sites in r²SCAN with a whole hole, a 3×3×3 mesh in place of the four k-points changed the cross-section by 1% on average, and moved the edge and peaks by at most 0.1 eV, though a faint peak can come or go. No larger cell was tried, and no second code has repeated a spectrum.", "lab_check": "Six measured peaks of crystalline β-Ga₂O₃, In₂O₃ and Mg(OH)₂ were compared with our nearest ones. On the scale that we had fixed beforehand, from the highest peaks of ZnO and MgO, r²SCAN's with a whole hole were 1.0 eV off on average, or 30% of the peaks' spacing, which misses our bar of 15%. That matched different peaks of MgO, so after seeing the spectra we set the scale here on ZnO alone. On it the miss is 0.5 eV (15%) with a whole hole in either functional, which is no fresh test. Half a hole does as well on the oxides, but gives no separate first peak in the hydroxide. The heights weren't checked, and we found no measured spectrum of a film like these or of a defect.", "series": "O K edges: added H atoms in amorphous InGaZnO₄ of low density (5.53 g/cm³)", "cell": {"name": "cell 6, site 106, from a later search", "atoms_with_no_defect": "In24 Ga24 Zn24 O96", "side_Å": 13.27, "film's_density_g/cm³": 5.53}, "charge": "+1", "hydrogen_is": "a hydroxyl", "atoms_within_4_Å_of_the_defect_or_described_below,_by_their_numbers_in_this_cell,_xyz_in_Å": "H 168: 0.00 0.00 0.00; O 98: -0.84 0.40 0.26; O 155: 1.32 -2.07 -0.60; O 144: 0.62 -0.59 2.54; In 9: -2.44 -1.05 0.54; In 2: -0.83 1.11 2.40; O 115: 1.86 0.89 -1.95; In 0: 1.70 -1.96 1.49; Ga 36: -0.11 -2.82 -1.50; O 88: 3.15 -0.48 0.40; Ga 42: 3.01 1.16 -0.46; O 103: -1.76 -2.69 -0.71; In 1: 0.25 2.19 -2.50; O 157: -0.59 -1.76 -2.93; O 106: -2.56 -0.08 2.45; O 122: -3.35 -0.43 -1.23; O 135: -0.52 3.10 1.81; O 96: 2.55 2.63 0.51; O 138: -0.09 3.57 -1.04; Ga 30: 3.20 -1.86 -0.85", "about_this_form": ["The film doesn't go back once this defect is undone, so its changes include a lasting rearrangement."], "O": "atom 98", "is": "a hydroxyl's O", "neighbours_(and_how_many_O_each_metal_has)": "In at 2.18 Å (6 O), In at 2.25 Å (6 O); H at 0.967 Å", "from_the_defect_Å": 0.97, "in_the_perfect_film": "Ga at 1.90 Å (5 O), In at 2.06 Å (5 O), In at 2.18 Å (6 O)", "moved_from_there_Å": 2.31, "initial-state_shift_in_r²SCAN_eV": 0.31, "of_which_the_change_from_the_perfect_film_eV": 0.59, "absorption_in_the_perfect_film": {"cross-section_in_Mb_at_every_0.5_eV_from_528_eV": {"r²SCAN, whole hole": "0.00 0.00 0.00 0.00 0.02 0.07 0.18 0.40 0.64 0.63 0.56 0.63 0.79 0.86 0.77 0.70 0.57 0.48 0.57 0.74 0.80 0.76 0.76 0.77 0.66 0.51 0.46 0.42 0.38 0.36 0.37 0.38 0.37 0.35 0.34 0.34 0.31 0.29 0.33 0.38 0.41", "r²SCAN, half a hole": "0.00 0.00 0.00 0.01 0.05 0.11 0.23 0.44 0.60 0.63 0.63 0.64 0.71 0.80 0.89 0.88 0.69 0.60 0.70 0.83 0.84 0.84 0.97 1.01 0.85 0.69 0.60 0.53 0.47 0.47 0.48 0.48 0.46 0.42 0.41 0.37 0.33 0.34 0.38 0.42 0.46", "LAK, whole hole": "0.00 0.00 0.00 0.00 0.02 0.08 0.22 0.47 0.62 0.55 0.52 0.62 0.77 0.85 0.79 0.70 0.56 0.49 0.58 0.72 0.74 0.71 0.73 0.72 0.60 0.47 0.44 0.41 0.37 0.35 0.37 0.38 0.37 0.35 0.35 0.35 0.32 0.31 0.34 0.39 0.42"}, "peaks_in_eV_(and_Mb)": {"r²SCAN, whole hole": "532.2 (0.66), 534.4 (0.87), 537.9 (0.80), 543.4 (0.38)", "r²SCAN, half a hole": "535.2 (0.91), 539.3 (1.02)", "LAK, whole hole": "532.0 (0.62), 534.5 (0.85), 537.8 (0.75), 543.3 (0.38)"}, "edge_eV": {"r²SCAN, whole hole": 531.2, "r²SCAN, half a hole": 531.05, "LAK, whole hole": 531.07}, "mean_energy_eV": {"r²SCAN, whole hole": 538.41, "r²SCAN, half a hole": 538.61, "LAK, whole hole": 538.42}}, "absorption_with_the_defect": {"cross-section_in_Mb_at_every_0.5_eV_from_528_eV": {"r²SCAN, whole hole": "0.00 0.00 0.00 0.00 0.00 0.00 0.00 0.03 0.08 0.18 0.37 0.68 1.05 1.31 1.47 1.19 0.73 0.51 0.47 0.49 0.59 0.74 0.76 0.71 0.73 0.70 0.57 0.49 0.46 0.46 0.48 0.49 0.46 0.44 0.45 0.44 0.43 0.44 0.41 0.38 0.37", "r²SCAN, half a hole": "0.00 0.00 0.00 0.00 0.00 0.00 0.01 0.03 0.07 0.17 0.32 0.50 0.67 0.82 0.87 0.93 0.99 0.90 0.71 0.62 0.68 0.83 0.89 0.88 0.92 0.89 0.79 0.70 0.63 0.61 0.60 0.57 0.53 0.54 0.55 0.53 0.52 0.51 0.46 0.45 0.43", "LAK, whole hole": "0.00 0.00 0.00 0.00 0.00 0.00 0.00 0.04 0.11 0.20 0.40 0.72 1.12 1.42 1.48 1.10 0.67 0.48 0.44 0.45 0.56 0.71 0.71 0.66 0.70 0.69 0.57 0.49 0.46 0.45 0.47 0.48 0.45 0.44 0.46 0.45 0.43 0.42 0.39 0.36 0.36"}, "peaks_in_eV_(and_Mb)": {"r²SCAN, whole hole": "535.0 (1.47), 538.8 (0.77)", "r²SCAN, half a hole": "536.0 (0.99), 540.1 (0.92)", "LAK, whole hole": "534.8 (1.51), 538.7 (0.72), 540.2 (0.71)"}, "edge_eV": {"r²SCAN, whole hole": 532.73, "r²SCAN, half a hole": 532.8, "LAK, whole hole": 532.65}, "mean_energy_eV": {"r²SCAN, whole hole": 539.07, "r²SCAN, half a hole": 539.74, "LAK, whole hole": 538.99}}, "change_from_the_perfect_film_eV": {"edge": {"r²SCAN, whole hole": 1.53, "r²SCAN, half a hole": 1.75, "LAK, whole hole": 1.58}, "mean energy": {"r²SCAN, whole hole": 0.66, "r²SCAN, half a hole": 1.13, "LAK, whole hole": 0.57}}, "run_times": ["r²SCAN ground state, with core levels and field gradients, in VASP, 2 runs (168 to 169 atoms): 674 to 847 s each on 16 vCPUs (AMD EPYC, Intel Xeon).", "r²SCAN single point with a core hole, and its absorption at that density, in VASP, 2 runs (168 to 169 atoms): 1,620 to 2,531 s each on 16 vCPUs (AMD EPYC).", "r²SCAN single point with half a core hole, and its absorption at that density, in VASP, 2 runs (168 to 169 atoms): 1,737 to 2,392 s each on 16 vCPUs (AMD EPYC, Intel Xeon).", "LAK single point with a core hole, and its absorption at that density, in VASP, 2 runs (168 to 169 atoms): 2,983 to 3,100 s each on 16 vCPUs (AMD EPYC).", "LAK ground state, with core levels and field gradients, in VASP, 2 runs (168 to 169 atoms): 705 to 924 s each on 16 vCPUs (AMD EPYC, Intel Xeon)."]}